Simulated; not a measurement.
{"formula": "Ta2O5", "space_group": "Cm", "property": "band gap", "method": {"name": "HSE06, without phonons or spin–orbit coupling, but for the values that name the coupling", "program": "dft"}, "notes": ["HSE06's band edges were sought on its k-mesh, at points where the ground state's bands lie at or near their edges, and where its own levels pointed to a narrower gap. So a place that symmetry doesn't fix is usually taken from those bands, and is only rough.", "The change that spin–orbit coupling makes to the gap is from HSE06 made self-consistent with it.", "Coordinates of k are in the reciprocal axes of the conventional cell."], "caution": "The crystal's structure or ground state is in some doubt; see the notes after the results.", "structure": {"cell": {"a": 12.646, "b": 6.989, "c": 7.149, "beta": 121.84}, "sites": [["Ta", "2a", 0, 0, 0], ["Ta", "2a", 0.0483, 0, 0.5536], ["Ta", "2a", 0.4796, 0, 0.4523], ["Ta", "2a", 0.5438, 0, 0.0457], ["Ta", "4b", 0.2739, 0.2641, 0.0405], ["O", "2a", 0.0739, 0, 0.3191], ["O", "2a", 0.3158, 0, 0.161], ["O", "2a", 0.5091, 0, 0.7394], ["O", "2a", 0.5946, 0, 0.3662], ["O", "2a", 0.7285, 0, 0.1449], ["O", "2a", 0.8262, 0, 0.9456], ["O", "2a", 0.9562, 0, 0.7042], ["O", "4b", 0.1249, 0.208, 0.0603], ["O", "4b", 0.165, 0.1948, 0.737], ["O", "4b", 0.4239, 0.2005, 0.9943], ["O", "4b", 0.4255, 0.269, 0.3751]], "relaxed_in": "r²SCAN", "starting_structure": "a calculated one from the Materials Project"}, "values": {"band_gap_eV": 4.67, "gap_type": "indirect", "valence_top_at": "near k = (0.72, 0, −0.68)", "conduction_bottom_at": "near k = (0, 0.39, 0.5)", "least_direct_gap_eV": 4.76, "least_direct_gap_at": "near k = (0, 0.39, 0.5)", "band_gap_with_spin_orbit_eV": 4.64, "least_direct_gap_with_spin_orbit_eV": 4.72}, "measured": ["Measured on Ta2O5 (phase not stated): band gap 3.9 eV.", "Measured on Ta2O5 (Amm2): band gap 4.0 eV (powder, diffuse reflectance).", "Measured on Ta2O5 (phase not stated): band gap 4.2 eV (300 K).", "Measured on Ta2O5 (phase not stated): band gap 4.0 eV (approximate)."], "ground_state": {"method": "r²SCAN", "program": "dft", "energy_above_hull_meV_per_atom": 56, "band_gap_eV": 3.6, "band_gap_with_spin_orbit_eV": 3.56, "magnetic_order": "none"}, "notes_on_the_results": {"notes": ["The remaining notes are on the crystal's structure and ground state.", "The crystal's relaxation began in space group P1 with 21 atoms in the primitive cell, and ended within 0.03 Å of the higher symmetry of space group Cm.", "The crystal lies 56 meV per atom above another structure of this formula, one built by analogy with a form of Nb₂O₅, in space group C2/c.", "Another structure of this formula, one from the Materials Project in space group C2/m, lies 42 meV per atom below the crystal."], "on_the_method": {"known_error": "In our tests on 35 oxides of early transition metals to which it gave over 4 eV, HSE06's gap was always wider than the measured one, mostly an edge of absorption, by 1.0 eV on average."}}, "run_times": {"this_property": ["HSE06 single point with band energies, 2 runs (21 atoms, 3×3×3 k-mesh): 43 s (bands at 2 k-points) and 53 s (bands at 9 k-points) on 16 vCPUs (AMD EPYC).", "HSE06+SOC single point with band energies (21 atoms, 3×3×3 k-mesh, bands at 2 k-points): 3.6 min on 32 vCPUs (AMD EPYC).", "Together these used 2.3 vCPU-hours."]}}